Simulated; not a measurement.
{"series": "Core levels after adsorption of aniline on bare Al₂O₃", "what_changes": "its form and face", "about": "These values are gathered from the members' own records, and the series may have further members that aren't given here. A pair of members is compared in the methods that have both. The methods disagree on it if two put it in opposite orders, each by more than any stated margin, and it's otherwise too close to tell if one is within that margin. Signs are counted likewise. A percentage is null where the mean size is within the margin. Agreement between methods doesn't show that they're right.", "quantities": [{"quantity": "N 1s binding energy from the clean face's vacuum level, in eV", "methods_and_checks": ["Plane-wave PAW DFT in VASP 6.6.1, as the difference of total energies with and without a core hole, corrected on a surface for the hole's periodic images. Each functional takes the same structure, which r²SCAN+rVV10 in our DFT code relaxed, mostly from a learned potential's proposal. Each element's binding energies are tied to one measured line, so the functionals' agreement on their size shows little, and it's their changes between members that test them. The runs have a frozen core, and on our test molecules r²SCAN's 2p shifts of Al, Si, P and S were on average 6 to 7% larger than all-electron PySCF's, by up to 0.6 eV, and some metals' were off by as large a share or more. A small shift whose initial- and final-state parts nearly cancel can be off by a larger one. A member with unlike atoms of an element gives the sort that its note names. Unless the quantity names an element, that atom can be of another element from one member to the next, as the one that binds comes first. Outside metals each face has its own zero, its vacuum level, so a change of binding energy between faces includes that of their potentials, and spectra wouldn't show it as it stands. Members can differ in their site and coverage, and their own records have the known errors."], "members": [{"member": "bare α-Al₂O₃(0001)", "note": "1s of N in aniline, bonded to 2 H and C, and to Al of the surface", "r²SCAN": 406.99, "HSE06": 407.03, "PBEsol": 406.95}, {"member": "bare α-Al₂O₃(1-102)", "note": "1s of N in aniline, bonded to 2 H and C, and to Al of the surface", "r²SCAN": 405.84, "HSE06": 405.89, "PBEsol": 405.81}, {"member": "bare amorphous Al₂O₃", "note": "1s of N in aniline, bonded to 2 H and C, and to Al of the surface", "r²SCAN": 407.24, "HSE06": 407.29, "PBEsol": 407.18}], "agreement": {"margin": 0.1, "all methods": {"on_each_member's_sign": {"agree": 3, "disagree": 0}, "on_each_pair's_order": {"agree": 3, "disagree": 0}}, "HSE06 against r²SCAN": {"on_each_member's_sign": {"agree": 3, "disagree": 0}, "on_each_pair's_order": {"agree": 3, "disagree": 0}, "mean_difference": 0.0467, "mean_absolute_difference_as_percent_of_the_mean_size": 0.0, "mean_absolute_difference_in_changes_between_members_as_percent_of_their_mean_size": 0.7}, "PBEsol against r²SCAN": {"on_each_member's_sign": {"agree": 3, "disagree": 0}, "on_each_pair's_order": {"agree": 3, "disagree": 0}, "mean_difference": -0.0433, "mean_absolute_difference_as_percent_of_the_mean_size": 0.0, "mean_absolute_difference_in_changes_between_members_as_percent_of_their_mean_size": 2.1}}}, {"quantity": "shift from free aniline's N bonded to 2 H and C, in eV", "methods_and_checks": ["Plane-wave PAW DFT in VASP 6.6.1, as the difference of total energies with and without a core hole, corrected on a surface for the hole's periodic images. Each functional takes the same structure, which r²SCAN+rVV10 in our DFT code relaxed, mostly from a learned potential's proposal. Each element's binding energies are tied to one measured line, so the functionals' agreement on their size shows little, and it's their changes between members that test them. The runs have a frozen core, and on our test molecules r²SCAN's 2p shifts of Al, Si, P and S were on average 6 to 7% larger than all-electron PySCF's, by up to 0.6 eV, and some metals' were off by as large a share or more. A small shift whose initial- and final-state parts nearly cancel can be off by a larger one. A member with unlike atoms of an element gives the sort that its note names. Unless the quantity names an element, that atom can be of another element from one member to the next, as the one that binds comes first. Outside metals each face has its own zero, its vacuum level, so a change of binding energy between faces includes that of their potentials, and spectra wouldn't show it as it stands. Members can differ in their site and coverage, and their own records have the known errors."], "members": [{"member": "bare α-Al₂O₃(0001)", "note": "1s of N in aniline, bonded to 2 H and C, and to Al of the surface; counted from free aniline's N bonded to 2 H and C", "r²SCAN": 1.7, "HSE06": 1.75, "PBEsol": 1.64}, {"member": "bare α-Al₂O₃(1-102)", "note": "1s of N in aniline, bonded to 2 H and C, and to Al of the surface; counted from free aniline's N bonded to 2 H and C", "r²SCAN": 0.56, "HSE06": 0.62, "PBEsol": 0.5}, {"member": "bare amorphous Al₂O₃", "note": "1s of N in aniline, bonded to 2 H and C, and to Al of the surface; counted from free aniline's N bonded to 2 H and C", "r²SCAN": 1.96, "HSE06": 2.01, "PBEsol": 1.87}], "agreement": {"margin": 0.1, "all methods": {"on_each_member's_sign": {"agree": 3, "disagree": 0}, "on_each_pair's_order": {"agree": 3, "disagree": 0}}, "HSE06 against r²SCAN": {"on_each_member's_sign": {"agree": 3, "disagree": 0}, "on_each_pair's_order": {"agree": 3, "disagree": 0}, "mean_difference": 0.0533, "mean_absolute_difference_as_percent_of_the_mean_size": 3.8, "mean_absolute_difference_in_changes_between_members_as_percent_of_their_mean_size": 0.7}, "PBEsol against r²SCAN": {"on_each_member's_sign": {"agree": 3, "disagree": 0}, "on_each_pair's_order": {"agree": 3, "disagree": 0}, "mean_difference": -0.07, "mean_absolute_difference_as_percent_of_the_mean_size": 5.0, "mean_absolute_difference_in_changes_between_members_as_percent_of_their_mean_size": 2.1}}}, {"quantity": "C 1s binding energy from the clean face's vacuum level, in eV", "methods_and_checks": ["Plane-wave PAW DFT in VASP 6.6.1, as the difference of total energies with and without a core hole, corrected on a surface for the hole's periodic images. Each functional takes the same structure, which r²SCAN+rVV10 in our DFT code relaxed, mostly from a learned potential's proposal. Each element's binding energies are tied to one measured line, so the functionals' agreement on their size shows little, and it's their changes between members that test them. The runs have a frozen core, and on our test molecules r²SCAN's 2p shifts of Al, Si, P and S were on average 6 to 7% larger than all-electron PySCF's, by up to 0.6 eV, and some metals' were off by as large a share or more. A small shift whose initial- and final-state parts nearly cancel can be off by a larger one. A member with unlike atoms of an element gives the sort that its note names. Unless the quantity names an element, that atom can be of another element from one member to the next, as the one that binds comes first. Outside metals each face has its own zero, its vacuum level, so a change of binding energy between faces includes that of their potentials, and spectra wouldn't show it as it stands. Members can differ in their site and coverage, and their own records have the known errors."], "members": [{"member": "bare α-Al₂O₃(0001)", "note": "1s of C in aniline, bonded to 2 C and N", "r²SCAN": 291.95, "HSE06": 292.06, "PBEsol": 291.95}, {"member": "bare α-Al₂O₃(1-102)", "note": "1s of C in aniline, bonded to 2 C and N", "r²SCAN": 291.54, "HSE06": 291.6, "PBEsol": 291.55}, {"member": "bare amorphous Al₂O₃", "note": "1s of C in aniline, bonded to 2 C and N", "r²SCAN": 292.15, "HSE06": 292.23, "PBEsol": 292.15}], "agreement": {"margin": 0.1, "all methods": {"on_each_member's_sign": {"agree": 3, "disagree": 0}, "on_each_pair's_order": {"agree": 3, "disagree": 0}}, "HSE06 against r²SCAN": {"on_each_member's_sign": {"agree": 3, "disagree": 0}, "on_each_pair's_order": {"agree": 3, "disagree": 0}, "mean_difference": 0.0833, "mean_absolute_difference_as_percent_of_the_mean_size": 0.0, "mean_absolute_difference_in_changes_between_members_as_percent_of_their_mean_size": 8.2}, "PBEsol against r²SCAN": {"on_each_member's_sign": {"agree": 3, "disagree": 0}, "on_each_pair's_order": {"agree": 3, "disagree": 0}, "mean_difference": 0.00333, "mean_absolute_difference_as_percent_of_the_mean_size": 0.0, "mean_absolute_difference_in_changes_between_members_as_percent_of_their_mean_size": 1.6}}}, {"quantity": "shift from free aniline's C bonded to N and 2 C, in eV", "methods_and_checks": ["Plane-wave PAW DFT in VASP 6.6.1, as the difference of total energies with and without a core hole, corrected on a surface for the hole's periodic images. Each functional takes the same structure, which r²SCAN+rVV10 in our DFT code relaxed, mostly from a learned potential's proposal. Each element's binding energies are tied to one measured line, so the functionals' agreement on their size shows little, and it's their changes between members that test them. The runs have a frozen core, and on our test molecules r²SCAN's 2p shifts of Al, Si, P and S were on average 6 to 7% larger than all-electron PySCF's, by up to 0.6 eV, and some metals' were off by as large a share or more. A small shift whose initial- and final-state parts nearly cancel can be off by a larger one. A member with unlike atoms of an element gives the sort that its note names. Unless the quantity names an element, that atom can be of another element from one member to the next, as the one that binds comes first. Outside metals each face has its own zero, its vacuum level, so a change of binding energy between faces includes that of their potentials, and spectra wouldn't show it as it stands. Members can differ in their site and coverage, and their own records have the known errors."], "members": [{"member": "bare α-Al₂O₃(0001)", "note": "1s of C in aniline, bonded to 2 C and N; counted from free aniline's C bonded to N and 2 C", "r²SCAN": 0.62, "HSE06": 0.65, "PBEsol": 0.55}, {"member": "bare α-Al₂O₃(1-102)", "note": "1s of C in aniline, bonded to 2 C and N; counted from free aniline's C bonded to N and 2 C", "r²SCAN": 0.2, "HSE06": 0.2, "PBEsol": 0.15}, {"member": "bare amorphous Al₂O₃", "note": "1s of C in aniline, bonded to 2 C and N; counted from free aniline's C bonded to N and 2 C", "r²SCAN": 0.81, "HSE06": 0.82, "PBEsol": 0.75}], "agreement": {"margin": 0.1, "all methods": {"on_each_member's_sign": {"agree": 3, "disagree": 0}, "on_each_pair's_order": {"agree": 3, "disagree": 0}}, "HSE06 against r²SCAN": {"on_each_member's_sign": {"agree": 3, "disagree": 0}, "on_each_pair's_order": {"agree": 3, "disagree": 0}, "mean_difference": 0.0133, "mean_absolute_difference_as_percent_of_the_mean_size": 2.5, "mean_absolute_difference_in_changes_between_members_as_percent_of_their_mean_size": 4.9}, "PBEsol against r²SCAN": {"on_each_member's_sign": {"agree": 3, "disagree": 0}, "on_each_pair's_order": {"agree": 3, "disagree": 0}, "mean_difference": -0.06, "mean_absolute_difference_as_percent_of_the_mean_size": 11.0, "mean_absolute_difference_in_changes_between_members_as_percent_of_their_mean_size": 3.3}}}, {"quantity": "shift from free aniline's C bonded to H and 2 C, in eV", "methods_and_checks": ["Plane-wave PAW DFT in VASP 6.6.1, as the difference of total energies with and without a core hole, corrected on a surface for the hole's periodic images. Each functional takes the same structure, which r²SCAN+rVV10 in our DFT code relaxed, mostly from a learned potential's proposal. Each element's binding energies are tied to one measured line, so the functionals' agreement on their size shows little, and it's their changes between members that test them. The runs have a frozen core, and on our test molecules r²SCAN's 2p shifts of Al, Si, P and S were on average 6 to 7% larger than all-electron PySCF's, by up to 0.6 eV, and some metals' were off by as large a share or more. A small shift whose initial- and final-state parts nearly cancel can be off by a larger one. A member with unlike atoms of an element gives the sort that its note names. Unless the quantity names an element, that atom can be of another element from one member to the next, as the one that binds comes first. Outside metals each face has its own zero, its vacuum level, so a change of binding energy between faces includes that of their potentials, and spectra wouldn't show it as it stands. Members can differ in their site and coverage, and their own records have the known errors."], "members": [{"member": "bare α-Al₂O₃(0001)", "note": "1s of C in aniline, bonded to H and 2 C; counted from free aniline's C bonded to H and 2 C (the one at 289.69 eV in r²SCAN, 1.39 and 1.39 Å from its heavy neighbours). Of its like atoms that share a line, only the one with the hole gives the shift. They differ in the gas, so a step to another member can include a change of atom.", "r²SCAN": 1.03, "HSE06": 1.05, "PBEsol": 0.99}, {"member": "bare α-Al₂O₃(1-102)", "note": "1s of C in aniline, bonded to H and 2 C; counted from free aniline's C bonded to H and 2 C (the one at 289.86 eV in r²SCAN, 1.39 and 1.40 Å from its heavy neighbours). Of its like atoms that share a line, only the one with the hole gives the shift. They differ in the gas, so a step to another member can include a change of atom.", "r²SCAN": 0.38, "HSE06": 0.37, "PBEsol": 0.32}, {"member": "bare amorphous Al₂O₃", "note": "1s of C in aniline, bonded to H and 2 C; counted from free aniline's C bonded to H and 2 C (the one at 290.07 eV in r²SCAN, 1.39 and 1.39 Å from its heavy neighbours). Of its like atoms that share a line, only the one with the hole gives the shift. They differ in the gas, so a step to another member can include a change of atom.", "r²SCAN": 0.78, "HSE06": 0.78, "PBEsol": 0.71}], "agreement": {"margin": 0.1, "all methods": {"on_each_member's_sign": {"agree": 3, "disagree": 0}, "on_each_pair's_order": {"agree": 3, "disagree": 0}}, "HSE06 against r²SCAN": {"on_each_member's_sign": {"agree": 3, "disagree": 0}, "on_each_pair's_order": {"agree": 3, "disagree": 0}, "mean_difference": 0.00333, "mean_absolute_difference_as_percent_of_the_mean_size": 1.4, "mean_absolute_difference_in_changes_between_members_as_percent_of_their_mean_size": 4.6}, "PBEsol against r²SCAN": {"on_each_member's_sign": {"agree": 3, "disagree": 0}, "on_each_pair's_order": {"agree": 3, "disagree": 0}, "mean_difference": -0.0567, "mean_absolute_difference_as_percent_of_the_mean_size": 7.8, "mean_absolute_difference_in_changes_between_members_as_percent_of_their_mean_size": 4.6}}}, {"quantity": "shift from the substrate's own line, of a surface atom that the species has changed, in eV", "methods_and_checks": ["Plane-wave PAW DFT in VASP 6.6.1, as the difference of total energies with and without a core hole, corrected on a surface for the hole's periodic images. Each functional takes the same structure, which r²SCAN+rVV10 in our DFT code relaxed, mostly from a learned potential's proposal. Each element's binding energies are tied to one measured line, so the functionals' agreement on their size shows little, and it's their changes between members that test them. The runs have a frozen core, and on our test molecules r²SCAN's 2p shifts of Al, Si, P and S were on average 6 to 7% larger than all-electron PySCF's, by up to 0.6 eV, and some metals' were off by as large a share or more. A small shift whose initial- and final-state parts nearly cancel can be off by a larger one. A member with unlike atoms of an element gives the sort that its note names. Unless the quantity names an element, that atom can be of another element from one member to the next, as the one that binds comes first. Outside metals each face has its own zero, its vacuum level, so a change of binding energy between faces includes that of their potentials, and spectra wouldn't show it as it stands. Members can differ in their site and coverage, and their own records have the known errors."], "members": [{"member": "bare α-Al₂O₃(0001)", "note": "2p3/2 of surface Al bonded to 3 O, and to N of the species", "r²SCAN": -0.26, "HSE06": -0.21, "PBEsol": -0.15}, {"member": "bare α-Al₂O₃(1-102)", "note": "2p3/2 of surface Al bonded to 5 O, and to N of the species", "r²SCAN": -0.02, "HSE06": 0.01, "PBEsol": -0.02}, {"member": "bare amorphous Al₂O₃", "note": "2p3/2 of surface Al bonded to 3 O, and to N of the species", "r²SCAN": -0.68, "HSE06": -0.67, "PBEsol": -0.59}], "agreement": {"margin": 0.1, "all methods": {"on_each_member's_sign": {"agree": 2, "disagree": 0, "too_close_to_tell": 1}, "on_each_pair's_order": {"agree": 3, "disagree": 0}}, "HSE06 against r²SCAN": {"on_each_member's_sign": {"agree": 2, "disagree": 0, "too_close_to_tell": 1}, "on_each_pair's_order": {"agree": 3, "disagree": 0}, "mean_difference": 0.03, "mean_absolute_difference_as_percent_of_the_mean_size": 9.4, "mean_absolute_difference_in_changes_between_members_as_percent_of_their_mean_size": 6.1}, "PBEsol against r²SCAN": {"on_each_member's_sign": {"agree": 2, "disagree": 0, "too_close_to_tell": 1}, "on_each_pair's_order": {"agree": 3, "disagree": 0}, "mean_difference": 0.0667, "mean_absolute_difference_as_percent_of_the_mean_size": 20.8, "mean_absolute_difference_in_changes_between_members_as_percent_of_their_mean_size": 16.7}}}]}